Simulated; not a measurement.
{"property": "how strain changes a hop's barrier", "host": "quartz-type GeO2", "formula": "GeO2", "defect": "an interstitial H", "symbol": "H_i", "method": "Plane-wave PAW DFT, in a supercell of 126 sites with one k-point away from Γ, Gaussian smearing of 0.01 eV and no symmetry, at 0 K and without vibrations, dispersion or spin–orbit coupling. The starts are the lowest form and the highest saddle of the lowest path for long-range travel that a search with elastic bands had found in r²SCAN, without strain and with an older build. r²SCAN relaxed the atoms to 0.005 eV/Å without strain, and to 0.01 at each strain of the series. The saddle, to twice those forces, came from a minimum-mode search that tested its curvature and order once but not its ends, and was mostly followed by relaxations across that mode and our own Newton steps along it. HSE06 and PBEsol each moved the atoms again, without strain. Each method has its own lattice and elastic constants, and its cutoff's middle is 570 eV in r²SCAN, 510 eV in HSE06 and 510 eV in PBEsol. Each relaxed cell was searched for lower electronic states. A strained one starts from the unstrained structure and magnetic order, so another form may come lower under strain. Dipoles come from the stress less the perfect supercell's, averaged over the defect's own symmetry. Charged formation energies have Kumagai and Oba's correction, with r²SCAN's static permittivity and its slope in the strain. Their dipoles take the band edge's own slope, in place of the program's estimated offset. A barrier is a plain difference of energies.", "known_error": "This kind missed its check against measurements. The main methods missed five measured migration volumes, all small, by 93% of their mean size on average. Only one was in a host with a gap, germanium, where r²SCAN has the right sign but over twice the size. No saddle's anisotropy was checked. A migration volume can depend on the supercell's size, mostly in oxides and Ge. In r²SCAN a larger supercell changed 13 of 77 migration volumes by over 10% and 0.5 Å³, with a median of 19% among those. Ten of them were among the 32 in oxides, and two among the five in Ge.", "definitions": "Strain and stress are positive in tension. The conventional cell's a lies along x and its b in the plane of x and y, and tensors are listed as xx, yy, zz, yz, xz and xy. The elastic dipole is minus the formation energy's slope in the strain, with the atoms' chemical potentials fixed. The relaxation volume is that energy's slope in the pressure, where 1 Å³ is 6.24 meV/GPa. It's the crystal's change of volume at a fixed number of sites. An atom's listed neighbours are only its nearest, and may leave out bonds that are over about a tenth longer. A charged defect's values depend on where its electrons go, and have the Fermi level tied to the valence band's top unless they name the conduction band. Where a strain splits either edge, dipoles and slopes take its mean. The barrier is the saddle's energy over the lowest form's, which needn't lie beside it, and leaves out the defect's formation. The migration dipole is the saddle's less the mean over the lowest form's orientations, and a positive migration volume means that pressure raises the barrier. Under biaxial strain the crystal is a film on the named plane with a free face, and under uniaxial stress a bar along the named direction with free sides, both by linear elasticity. Slopes are for the printed orientation under each equivalent plane or direction. The series takes at each sign the one that lowers the energy most, as if the defect could turn, and does so for the form and the saddle separately, so it gives the easiest copy of this hop, which needn't be enough for long-range travel. The barrier's slopes hold only while a strain splits the lowest form's orientations by less than kT.", "notes": ["Another saddle on the path lay within 0.15 eV of this one, and could become the highest under strain.", "Another form lay within 0.15 eV of the lowest, and could fall below it under strain.", "This charge needn't be the stable one at a given Fermi level."], "host_crystal": {"space_group": "P3_121", "a_b_c_Å": {"r²SCAN": [4.987, 4.987, 5.675], "HSE06": [5.066, 5.066, 5.698], "PBEsol": [4.989, 4.989, 5.691]}, "volume_per_atom_Å3": {"r²SCAN": 13.58, "HSE06": 14.07, "PBEsol": 13.63}, "bulk_modulus_GPa": {"r²SCAN": 40, "HSE06": 37, "PBEsol": 36}, "elastic_constants_in_r²SCAN_GPa": {"C11": 62, "C12": 24, "C13": 25, "C33": 111, "C44": 34, "C66": 19}, "band_gap_eV": {"r²SCAN": 4.22, "HSE06": 5.51, "PBEsol": 3.38}, "gap_under_pressure_meV_per_GPa": {"r²SCAN": 41.7, "HSE06": 56.0, "PBEsol": 31.1}}, "lowest_form": {"charge": 1, "net_spin_μB": 0, "structure_in_r²SCAN": {"point_group_within_0.1_Å": "1", "in_words": "One H lies between the sites, with 1 O at 0.99 Å. The host's other largest moves are O by 0.33 Å.", "nearest_atoms_Å": ["H 0.00 0.00 0.00", "O 0.85 0.48 0.16"]}, "Bader_charges_and_volumes_in_r²SCAN": "H +0.66 e and 1.8 Å³; the perfect host's Ge +2.56 e and 7.6 Å³; the perfect host's O -1.28 e and 16.6 Å³", "elastic_dipole_eV": {"r²SCAN": [-1.0, -0.3, 1.7, 0.2, -0.8, -1.3], "HSE06": [-1.0, -0.4, 1.2, 0.2, -0.8, -1.2], "PBEsol": [-1.4, -0.2, 1.7, 0.1, -0.8, -1.6]}, "relaxation_volume_Å3": {"r²SCAN": -1.1, "HSE06": -1.4, "PBEsol": -1.6}, "relaxation_volume_with_the_Fermi_level_at_the_conduction_band_Å3": {"r²SCAN": 5.5, "HSE06": 7.5, "PBEsol": 3.4}}, "saddle": {"charge": 1, "net_spin_μB": 0, "structure_in_r²SCAN": {"point_group_within_0.1_Å": "1", "in_words": "One H lies between the sites, with 2 O at 1.22 to 1.23 Å. The host's other largest moves are O by 0.73 Å.", "nearest_atoms_Å": ["H 0.00 0.00 0.00", "O -0.89 0.72 0.41", "O 0.95 -0.55 -0.55"]}, "Bader_charges_and_volumes_in_r²SCAN": "H +0.64 e and 1.2 Å³", "elastic_dipole_eV": {"r²SCAN": [-0.3, -3.6, 1.5, 1.1, 0.6, 1.2], "HSE06": [-1.0, -4.2, 0.7, 1.1, 1.1, 1.7], "PBEsol": [0.0, -3.0, 1.7, 1.0, 0.5, 1.0]}, "relaxation_volume_Å3": {"r²SCAN": -5.5, "HSE06": -8.6, "PBEsol": -4.4}, "relaxation_volume_with_the_Fermi_level_at_the_conduction_band_Å3": {"r²SCAN": 1.2, "HSE06": 0.3, "PBEsol": 0.6}}, "hop": {"largest_moves_between_its_ends": "H by (-1.2, 0.3, -0.4) Å", "barrier_eV": {"r²SCAN": 0.29, "HSE06": 0.36, "PBEsol": 0.16}, "migration_dipole_eV": {"r²SCAN": [0.3, -2.9, -0.1, 1.1, 0.6, 1.2], "HSE06": [-0.4, -3.6, -0.5, 1.1, 1.1, 1.7], "PBEsol": [0.7, -2.2, 0.0, 1.0, 0.5, 1.0]}, "migration_volume_Å3": {"r²SCAN": -4.4, "HSE06": -7.2, "PBEsol": -2.8}, "slopes_of_the_barrier": {"meV_per_%_of_biaxial_strain": {"(0 0 1)": {"r²SCAN": 25, "HSE06": 37, "PBEsol": 15}}, "meV_per_%_of_strain_under_uniaxial_stress": {"[1 0 0]": {"r²SCAN": -13, "HSE06": -7, "PBEsol": -15}, "[1 1 0]": {"r²SCAN": 6, "HSE06": 5, "PBEsol": 3}, "[0 1 0]": {"r²SCAN": 33, "HSE06": 43, "PBEsol": 27}}}, "classical_rates_with_an_assumed_prefactor_of_1e13_per_s": {"at_400_°C": "A method's barrier is under 3 kT, so such a rate doesn't apply."}}, "agreement_of_the_methods": "Each of the defect's volumes and slopes has 3 methods. Of the 8 that aren't close to zero, they agree on every sign, and their range is a median 53% of the largest size.", "series_in_r²SCAN": {"hydrostatic_pressure": {"volume_change_%": [-1.5, 0.0, 1.5], "pressure_GPa": [0.62, 0.0, -0.58], "lowest_form": {"mean_distance_from_H_to_its_1_nearest_O_Å": [0.993, 0.991, 0.99]}, "saddle": {"mean_distance_from_H_to_its_2_nearest_O_Å": [1.223, 1.225, 1.228]}, "barrier_eV": [0.277, 0.293, 0.31]}, "biaxial_strain_on_(0 0 1)": {"strain_%": [-2.0, -1.0, 0.0, 1.0, 2.0], "stress_GPa": [-1.6, -0.77, 0.0, 0.72, 1.4], "volume_change_per_unit_strain": 1.54, "lowest_form": {"mean_distance_from_H_to_its_1_nearest_O_Å": [0.996, 0.993, 0.991, 0.989, 0.988]}, "saddle": {"mean_distance_from_H_to_its_2_nearest_O_Å": [1.221, 1.223, 1.225, 1.228, 1.23]}, "barrier_eV": [0.252, 0.27, 0.293, 0.32, 0.353]}, "uniaxial_stress_along_[1 0 0]_unless_another_is_named": {"strain_%": [-1.0, 0.0, 1.0], "stress_GPa": [-0.51, 0.0, 0.51], "volume_change_per_unit_strain": 0.52, "lowest_form": {"direction": ["[1 1 0]", null, "[0 1 0]"], "mean_distance_from_H_to_its_1_nearest_O_Å": [0.993, 0.991, 0.993]}, "saddle": {"direction": ["[0 1 0]", null, "[1 0 0]"], "mean_distance_from_H_to_its_2_nearest_O_Å": [1.224, 1.225, 1.226]}, "barrier_eV": [0.275, 0.293, 0.298]}}, "run_times": ["r²SCAN relaxation and search for lower states of the perfect supercell, in the DFT code (126 atoms): 163 s on 8 vCPUs (AMD EPYC).", "r²SCAN relaxation and search for lower states, in the DFT code (127 atoms): 242 s on 8 vCPUs (AMD EPYC).", "r²SCAN relaxations and searches for lower states under strain of the perfect supercell, in the DFT code, 5 runs (126 atoms): 282 to 510 s each on 8 vCPUs (AMD EPYC).", "r²SCAN relaxations and searches for lower states under strain, in the DFT code (127 atoms): 986 s on 8 vCPUs (AMD EPYC).", "r²SCAN saddle search and search for lower states, in the DFT code (127 atoms): 1,002 s on 8 vCPUs (AMD EPYC).", "r²SCAN saddle searches and searches for lower states under strain, in the DFT code (127 atoms): 1,351 s on 8 vCPUs (AMD EPYC).", "HSE06 relaxation and search for lower states of the perfect supercell, in the DFT code (126 atoms): 28 s on one H200.", "HSE06 relaxation and search for lower states, in the DFT code (127 atoms): 23 s on one H200.", "HSE06 saddle search and search for lower states, in the DFT code (127 atoms): 42 s on one H200.", "PBEsol relaxation and search for lower states of the perfect supercell, in the DFT code (126 atoms): 83 s on 8 vCPUs (AMD EPYC).", "PBEsol relaxation and search for lower states, in the DFT code (127 atoms): 91 s on 8 vCPUs (AMD EPYC).", "PBEsol saddle search and search for lower states, in the DFT code (127 atoms): 118 s on 8 vCPUs (AMD EPYC)."]}